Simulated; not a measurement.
{"formula": "VMn2Co5", "space_group": "I4/mmm", "property": "Bader charges", "method": {"name": "r²SCAN, with Bader's analysis of the density", "program": "our DFT code", "known_error": "In our tests on over 100 crystals, our DFT code's and VASP's mean charges of an element differed by 0.01 e in the median, and by about 0.3 e at most, in perchlorates, where our DFT code's match a calculation with all the electrons."}, "notes": ["Sites are numbered by element in the order of the structure's list, and are given only where an element's atoms differ by 0.05 e or more.", "A Bader charge is not an oxidation state: in a salt it's usually smaller, and in an alloy it also counts how the atoms share the space.", "Our own script averages the atoms' charges, and gives any maximum of the density on a bond between two like atoms of a non-metal or metalloid to those atoms.", "Electrons between the atoms, as in an electride, count as an atom's unless the density has a maximum there.", "The remaining notes are on the crystal's structure and ground state.", "r²SCAN puts the magnetic metals Cr, Fe and Co too low in energy beside many of their compounds, so one that has been made can seem unstable, most of all where that element is among its competing phases.", "r²SCAN can give a metal moments that are too large, or that the real one lacks, and can choose the wrong order."], "values": {"mean_charges_e": {"V": 1.01, "Mn": 0.44, "Co": -0.38}, "charges_of_unlike_sites_e": {"Co1": -0.07, "Co2": -0.46}, "mean_basin_volumes_Å3": {"V": 9.6, "Mn": 11.2, "Co": 12.5}}, "structure": {"cell": {"a": 4.049, "c": 11.524}, "sites": [["V", "2a", 0, 0, 0], ["Mn", "4e", 0, 0, 0.2508], ["Co", "2b", 0, 0, 0.5], ["Co", "8g", 0, 0.5, 0.1192]], "relaxed_in": "r²SCAN", "starting_structure": "a calculated one from the Alexandria database"}, "ground_state": {"method": "r²SCAN", "program": "our DFT code", "energy_above_hull_meV_per_atom": 39, "magnetic_order": "ferrimagnetic"}, "run_times": {"this_property": ["Our DFT code, r²SCAN single point with Bader charges (8 atoms, 864 k-points, spin-polarised): 2.0 min on 4 vCPUs (Intel Xeon)."]}}